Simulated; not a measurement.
{"formula": "BaWTeO5F2", "space_group": "P2_1/c", "property": "point defect", "of": {"defect": "Sb on Te's site"}, "method": {"name": "HSE06 supercell at one k-point, with the atoms held where r²SCAN left them after a search in PBEsol, and corrected for its size", "program": "VASP 6.6.1, with our DFT code for the band gap and the permittivities, and pydefect 0.10.1 for the correction"}, "notes": ["Charges from +1 to −1 were calculated, in a supercell of 80 atoms whose images lie 11.0 Å apart. There, at one mean-value k-point, away from Γ, VASP relaxed nine defect structures with PBEsol, and then, with r²SCAN, the best at each charge that the defect held. A relaxation stops, often at its first step in the second functional, once it is predicted to gain under 4 meV more in the first or 8 meV in the second, and that gain is counted. One that runs out of steps may have up to 50 meV left. The size correction (after Kumagai and Oba) uses a static permittivity of 8 to 27 by axis.", "Only the nearest neighbours are listed, so longer bonds may be left out.", "In such a compound of W, HSE06's gap may be too wide as well as too narrow, and the levels' depths err with it.", "The remaining notes are on the crystal's structure and ground state.", "In a wide-gap oxide of Ti, V, Nb, Ta, Mo or W, the gap in r²SCAN is typically 0 to 15% below the measured edge of absorption, by our tests."], "values": {"host_band_gap_eV": 4.53, "stable_charges": [1, -1], "transition_levels": [{"charges": "+1/-1", "above_valence_band_eV": 2.24, "below_conduction_band_eV": 2.29}]}, "structure": {"cell": {"a": 5.488, "b": 9.968, "c": 12.33, "beta": 115.14}, "sites": [["Ba", "4e", 0.0793, 0.044, 0.3378], ["W", "4e", 0.3875, 0.2349, 0.641], ["Te", "4e", 0.4287, 0.6114, 0.5714], ["O", "4e", 0.2657, 0.736, 0.7684], ["O", "4e", 0.2885, 0.0984, 0.15], ["O", "4e", 0.2925, 0.1617, 0.7588], ["O", "4e", 0.2897, 0.5147, 0.408], ["O", "4e", 0.4083, 0.2495, 0.9852], ["F", "4e", 0.0002, 0.6715, 0.9718], ["F", "4e", 0.4163, 0.0309, 0.5999]], "relaxed_in": "r²SCAN", "starting_structure": "a measured one from the Crystallography Open Database"}, "ground_state": {"method": "r²SCAN", "program": "our DFT code", "energy_above_hull_meV_per_atom": 0, "magnetic_order": "none"}, "notes_on_the_results": {"notes": ["VASP then ran HSE06 on four of the defect's structures and on the perfect cell, with the atoms held. Those are the states that were stable in r²SCAN or might become so, and the hybrid hasn't tested any other charge. The valence-band top is the perfect cell's highest level, moved by r²SCAN's step from its k-point to the true top, and the gap of 4.5 eV is HSE06's by our DFT code. These values leave out spin–orbit coupling, which narrows the ground state's gap by 0.05 eV.", "As the Fermi level rises through the gap, the defect's charge goes from +1 to −1. (+1/−1) lies 2.24 eV above the valence-band top and 2.29 eV below the conduction-band bottom. It takes more than one electron at once (negative U), and there the charge 0 lies 0.62 eV higher.", "Counting from the valence-band top, the study from r²SCAN's energies, in the same gap, has (+1/−1) at 2.16 eV.", "At a charge of −1, it has 4 O at 2.02 to 2.18 Å, where Te had 4 O at 1.92 to 2.07 Å. At a charge of +1, it has 1 F at 1.92 Å and 5 O at 1.93 to 2.12 Å, where Te had 4 O at 1.92 to 2.07 Å, and lies 0.3 Å off the site, and one F atom has moved 1.6 Å towards the defect's site."], "on_the_method": {"known_error": "Twenty donors' levels were 0.13 eV from measured ones on average, but the eight deeper than 0.1 eV were 0.3 off and the worst 1.2."}}, "run_times": {"this_property": ["Our DFT code, r²SCAN single point (40 atoms, 16 k-points): 24 s on 4 vCPUs (AMD EPYC).", "Our DFT code, HSE06 single point with band energies (40 atoms, 8 k-points, bands at 1 k-point): 5.1 min on 16 vCPUs (AMD EPYC).", "Our DFT code, r²SCAN single point with band energies (40 atoms, 45 k-points, bands at 4 k-points): 18 s on 16 vCPUs (AMD EPYC).", "Our DFT code, r²SCAN DFPT Γ-point phonons, permittivity and Born charges with their ground state (40 atoms, 16 k-points, further k-points of its own for the field's response): 2.2 min on 16 vCPUs (AMD EPYC).", "pydefect, finite-size charge corrections, 18 runs: 3 to 4 s each on 4 vCPUs (AMD EPYC), summing to 58 s.", "Its runs, timed or not, include those on the perfect crystal, and the semilocal search for the defect's structures."]}}